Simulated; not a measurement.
{"formula": "LuIr", "space_group": "Pm-3m", "property": "relaxed structure and ground state", "method": {"name": "OFR2", "program": "VASP 6.6.1", "in_general": "The crystal is relaxed with density functional theory in VASP, a plane-wave PAW code, using OFR2, a meta-GGA functional that takes the density's Laplacian in place of the orbitals' kinetic energy, with spin. DFT starts from a learned potential's guess (PET-MAD or PET-OMat) where that lies near the starting structure, and from the starting structure too where the guess goes far. A few collinear magnetic orders are tried wherever a moment survives, and the relaxation keeps the starting symmetry unless such an order lowers it. All this is at 0 K, for perfectly ordered crystals, without zero-point energy, spin–orbit coupling, a Hubbard U or long-range dispersion forces. VASP gives the energies, forces and stresses, and our own optimiser moves the atoms and the cell, with the stress corrected for the finite cutoff. In our tests 14 of 17 magnets with up to four atoms gave a result, for 4 to 38 core-hours each, and most larger ones hadn't after three hours on 16 CPUs. Its stress missed its energy's slope by enough to move the volumes of elemental H, Mn and Fe by 4 to 5%, and its forces on Zr were noisy by up to 0.08 eV/Å. Two elements that it doesn't take here converged in it to energies that seem too low by over 0.1 eV per atom, and a compound could do the same.", "caveats": ["In our tests this functional took one or more elements, which it isn't run on, to energies that seem too low by over 0.1 eV per atom. A compound could do the same."]}, "values": {"volume_Å3_per_atom": 18.28, "density_g_per_cm3": 16.68, "formation_energy_eV_per_atom": -0.951, "band_gap_eV": 0.0, "magnetic_order": "none"}, "structure": {"cell": {"a": 3.319}, "sites": [["Lu", "1a", 0, 0, 0], ["Ir", "1b", 0.5, 0.5, 0.5]], "relaxed_in": "OFR2", "starting_structure": "a measured one from the Crystallography Open Database", "before_relaxation": {"space_group": "Pm-3m", "cell": {"a": 3.332}, "sites": [["Lu", "1a", 0, 0, 0], ["Ir", "1b", 0.5, 0.5, 0.5]]}}, "measured": ["Measured at an unlisted temperature: a = 3.332 Å (Dwight et al., Acta Crystallographica 18, 835, 1965; COD 2310895). The relaxed volume is 1.2% smaller."], "notes_on_the_results": {"notes": ["Relaxed LuIr: space group Pm-3m, 2 atoms in the primitive cell, 18.28 Å³ per atom, 16.68 g/cm³", "Neighbours: Lu has 8 Ir at 2.87 Å and 6 Lu at 3.32 Å. Ir has 8 Lu at 2.87 Å and 6 Ir at 3.32 Å.", "Formation energy: −0.951 eV per atom, from hcp Lu (space group P6_3/mmc) and fcc Ir (space group Fm-3m).", "Magnetism: no moments. No lower state came from starting with parallel or opposed spins.", "Band gap (OFR2): none, so it is a metal. The density of states at the Fermi level, averaged over about 0.1 eV, is 0.34 per eV per atom."]}, "run_times": {"this_calculation": ["VASP, OFR2 single point, 6 runs (light settings): from 59 s (2 atoms, 1,024 k-points) to 4.2 min (4 atoms, 8×8×8 k-mesh, spin-polarised) on 4 vCPUs (AMD EPYC), summing to 12 min.", "VASP, OFR2 single point (4 atoms, 512 k-points, spin-polarised, light settings): 2.9 min on 16 vCPUs (AMD EPYC).", "The learned potential PET-OMat, finite-difference Hessian to precondition DFT's relaxation, 2 runs (2 atoms): 9 to 13 s each on 4 vCPUs (AMD EPYC).", "VASP, OFR2 relaxation (2 atoms, 1,372 k-points, 3 steps): 2.5 min on 4 vCPUs (AMD EPYC).", "VASP, OFR2 relaxation (2 atoms, 3,456 k-points, 3 steps): 4.0 min on 16 vCPUs (AMD EPYC).", "VASP, OFR2 single point with band energies (2 atoms, 1,372 k-points, bands at 118 k-points): 2.0 min on 4 vCPUs (AMD EPYC).", "Together these used 3.0 vCPU-hours."]}}